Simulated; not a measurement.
{"formula": "Tb3O2(SeO3)2Cl", "space_group": "Pnma", "property": "refractive index and optical absorption", "method": {"name": "r²SCAN by independent particles, moved to HSE06's gap, without excitons, local fields, phonons or spin–orbit coupling", "program": "our DFT code", "known_error": "We have no test with 4f electrons held in the core, and in our tests on 54 other crystals with direct gaps over 1.2 eV, it missed the refractive index measured below the gap by 3% on average."}, "notes": ["The 4f electrons of Tb are held in the core, so every transition from or to them is missing, and the real crystal can absorb light below these onsets.", "Coordinates of k are in the reciprocal axes of the conventional cell.", "The remaining notes are on the crystal's structure and ground state.", "Tb is calculated as trivalent, with its 4f electrons held in the core, so their moment and levels are left out. Its PAW file is pslibrary's, regenerated with an added f projector that was set by agreement with VASP.", "Tb's filled 4f level can really lie above the anions' bands, and narrow the gap greatly.", "The gap in r²SCAN is usually too narrow, unless a real 4f level lies inside it."], "structure": {"cell": {"a": 5.337, "b": 15.293, "c": 10.73}, "sites": [["Tb", "4c", 0.0289, 0.25, 0.1417], ["Tb", "8d", 0.0105, 0.0761, 0.3663], ["Se", "8d", 0.0425, 0.5983, 0.1259], ["Cl", "4c", 0.0813, 0.25, 0.497], ["O", "8d", 0.1171, 0.0095, 0.8174], ["O", "8d", 0.1223, 0.1284, 0.0018], ["O", "8d", 0.1967, 0.05, 0.5605], ["O", "8d", 0.2304, 0.6582, 0.7515]], "relaxed_in": "r²SCAN", "starting_structure": "a calculated one from the Materials Project"}, "values": {"refractive_index_at_long_wavelengths": 1.87, "electronic_permittivity": 3.51, "refractive_index_at_589_nm": 1.9, "refractive_index_at_589_nm_by_polarisation": {"along a": 1.94, "along b": 1.89, "along c": 1.88}, "birefringence_at_long_wavelengths": 0.049, "birefringence_at_589_nm": 0.053, "abbe_number": 43, "onset_of_direct_absorption_at_1_per_μm_eV": 5.79, "onset_above_band_gap_eV": 0.17, "onset_of_direct_absorption_at_10_per_μm_eV": 5.86, "direct_absorption_at_589_nm_per_μm": 0, "efficiency_of_an_ideal_solar_cell_0.5_μm_thick_by_direct_absorption_percent": 0.0}, "ground_state": {"method": "r²SCAN", "program": "our DFT code", "energy_above_hull_meV_per_atom": 0, "magnetic_order_without_4f_moments": "none"}, "notes_on_the_results": {"notes": ["Every transition is moved up by 1.06 eV, which makes the least direct gap 5.62 eV, as in HSE06. That is also its band gap.", "The transition across r²SCAN's least direct gap, at a point near k = (0, 0, 0.22), is forbidden or nearly so: its Kane energy 2|p|²/m is under 0.01 eV. The first transition at that point whose mean Kane energy is 1 eV or more lies 0.23 eV higher.", "Some polarisation reaches 1 per μm at 5.78 eV, and at 6.01 eV all of them do, a spread of 0.23 eV. By axis, it is first reached at 5.78 eV along a, 5.80 eV along b and 6.01 eV along c.", "Up to 13 eV, the mean ε₂, smoothed by 0.1 eV, has a peak of 4.6 at 11.8 eV.", "The onsets share the error of HSE06's gap. In our tests on crystals other than halides to which it gave 4 to 6 eV, HSE06 missed 14 measured band gaps by 0.4 eV on average, nearly always too narrow, and 28 edges of absorption by as much, either way."]}, "run_times": {"this_property": ["Our DFT code, HSE06 single point with band energies (56 atoms, 6 k-points, bands at 7 k-points): 8.6 min on 32 vCPUs (AMD EPYC).", "Our DFT code, r²SCAN single point with independent-particle optics (56 atoms, 30 k-points, 480 bands, k·p interpolation between the k-points): 2.2 min on 16 vCPUs (AMD EPYC).", "Our DFT code, r²SCAN single point with independent-particle optics (56 atoms, 30 k-points, 1 k-point for the optics, 171 empty bands): 69 s on 16 vCPUs (AMD EPYC).", "Together these used 5.5 vCPU-hours."]}}